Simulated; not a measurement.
{"formula": "SrZr4Se8", "space_group": "R-3m", "property": "electron–phonon coupling and superconductivity", "method": {"name": "Harmonic phonons and their coupling to the electrons by linear response in r²SCAN, without spin–orbit coupling, and then the isotropic Eliashberg equations, with an assumed μ* of 0.13, the conventional value (arXiv:cond-mat/9604124), which we take at the phonons' root mean square energy", "program": "dft", "known_error": "In our tests on 39 superconductors it gave 0.3 to 5.5 times the measured transition temperature, and typically 1.3 times, on 20 its λ was typically 1.5 times the value inferred from experiment, and a few metals that hardly superconduct, or don't, got transitions of up to 12 K."}, "notes": ["The mesh of phonons stands for a supercell 11 Å wide. The electrons' smearing of 0.4 eV, with which the phonons were calculated, can hide a weak charge-density wave. For the sums over the Fermi surface, the phonons and their coupling were interpolated onto a much denser mesh.", "Our own script gets the gap at 0 K, which is Δ and not 2Δ, from the isotropic transition by Mitrović's fit, the coherence length from that gap, and the penetration depth from λ and the plasma energy, as means over directions for a crystal without defects."], "caution": "Some of these results are doubtful; see the notes after them.", "values": {"electron_phonon_coupling_lambda": 0.48, "lambda_by_the_element_that_moves": {"Sr": 0.04, "Zr": 0.18, "Se": 0.25}, "three_lowest_branches_share_of_lambda_percent": 24, "most_strongly_coupled_share_of_the_zone_that_gives_half_of_lambda_percent": 35, "superconducting_temperature_K": 0.67, "superconducting_temperature_at_other_mu_star_K": {"0.10": 1.2, "0.16": 0.32}, "superconducting_temperature_anisotropic_K": 0.93, "superconducting_temperature_by_mcmillans_formula_K": 0.79, "superconducting_temperature_by_allen_and_dynes_formula_K": 0.8, "superconducting_gap_meV": 0.1, "london_penetration_depth_nm": 88, "coherence_length_nm": 640, "sommerfeld_coefficient_with_phonon_enhancement_mJ_per_K2_per_mol_of_formula_units": 17, "states_of_both_spins_at_fermi_level_per_eV_per_atom": 0.38, "plasma_energy_eV": 2.7, "root_mean_square_fermi_speed_1e6_m_per_s": 0.46, "coupling_weighted_logarithmic_mean_phonon_energy_meV": 11, "coupling_weighted_root_mean_square_phonon_energy_meV": 15, "lambda_times_mean_square_phonon_energy_meV2": 100, "phonon_energy_below_which_half_of_lambda_lies_meV": 11, "highest_phonon_energy_meV": 34}, "structure": {"cell": {"a": 7.556, "c": 21.859}, "sites": [["Sr", "3a", 0, 0, 0], ["Zr", "3b", 0, 0, 0.5], ["Zr", "9d", 0.5, 0, 0.5], ["Se", "6c", 0, 0, 0.2393], ["Se", "18h", 0.1636, 0.8364, 0.5737]], "relaxed_in": "r²SCAN+rVV10", "starting_structure": "a calculated one from the Alexandria database"}, "ground_state": {"method": "r²SCAN+rVV10", "program": "dft", "energy_above_hull_meV_per_atom": 8, "magnetic_order": "none"}, "notes_on_the_results": {"notes": ["The values aren't for the structure given, but for the one to which it relaxes again in r²SCAN without dispersion forces, where its volume is 2.6% larger.", "The anisotropic transition temperature is from equations that let the gap vary over the Fermi surface, and follow the density of states away from the Fermi level. At a quarter of that temperature, the middle 90% of the states at the Fermi level have gaps of 0.073 to 0.178 meV, a spread of 83% of their mean. With a transition under 1 K, that spread is unsure, and isn't among the values.", "With an eighth of the points on the mesh for the Fermi surface, λ comes out 3% higher, and the transition 0.1 K higher. The full mesh's density of states is within 3% of the converged one. The phonons' own mesh wasn't refined. At q = (0, 0, 1.5) and q = (0.5, 0, 0.5) in the reciprocal axes of the cell that is given, where a distortion would double the primitive cell, the phonons are merely interpolated, so an instability there could be missed."]}, "run_times": {"this_property": ["r²SCAN single point, 2 runs (13 atoms): 10 s (3×3×3 k-mesh) and 29 s (245 k-points) on 4 vCPUs (Intel Xeon).", "r²SCAN relaxation (13 atoms, 100 k-points, 5 steps): 14 s on 16 vCPUs (Intel Xeon).", "r²SCAN DFPT electron–phonon coupling with its ground state, Boltzmann resistivity and Eliashberg equations (13 atoms, 108 k-points, 4-point q-mesh, 2,048-point fine k- and q-mesh): 57 min on 60 vCPUs (Intel Xeon).", "Together these used 57 vCPU-hours."]}}